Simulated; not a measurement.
{"material": "amorphous La₀.₈Al₀.₂O₀.₉₁N₀.₃₉ on monolayer WS₂", "family": "amorphous insulators on monolayer channels", "design": {"channel": "WS2", "host": "La", "guest": "Al", "share": 0.2, "nitrogen": 0.3}, "what": "one periodic stack of amorphous La₀.₈Al₀.₂O₀.₉₁N₀.₃₉ and monolayer WS₂, with two interfaces", "formula": "Al9La36W12H8N19O43S24", "method": "A stack is periodic, with one perfect trigonal prismatic sheet of 12 formula units between the two faces of a film of the insulator. The film was melted and quenched alone by the learned potential PET-MAD, with every mass set to 25 u, and four hydrogens on each face, which extra anions balance (two H₂O in an oxide). Restraints kept it within 21 Å, the anions apart, and each hydrogen on an anion near its face. That potential, with D3's dispersion, laid the sheet on the film and set the stack's height. Then r²SCAN+rVV10 relaxed its atoms for up to about eight steps at Γ, and r²SCAN at one other k-point lined up the sheet and the film's middle by the potentials at their atoms. The insulator's edges are medians over 6 cells of the glass alone, which PET-MAD quenched and r²SCAN relaxed. They are from PBE0 with 1/ε∞ of exact exchange, in one snapshot of PET-MAD's zero-point and 300 K vibrations. The sheet is cut from the 2H crystal, as r²SCAN+rVV10 relaxes that. Its edges are the free sheet's in HSE06, each moved as spin–orbit coupling moves r²SCAN's. The code is our DFT code, but for the crystal, the spin–orbit shifts and the glass's ε∞, which are VASP's.", "check_against_measurements": {"summary": "This method failed its check, against 20 barriers for holes by photoemission on MoS₂ and WS₂ of one or more layers. A change of insulator was 1.31 eV off (root mean square), where 0.5 was allowed and predicting no change gives 1.28. The values were 1.0 eV off, and the worst, one each of TiO₂ and ZnO, 2.5 eV. Three changes of channel on silica were 0.95 eV off, against 0.57. Six conduction edges by internal photoemission were from 0.4 eV too low to 1.4 eV too high. These figures are from before hydrogen was tethered to the anions in the melt. The channel's gap, which the barrier for electrons subtracts, is unchecked, as are the density, the permittivity and the bonds.", "properties": {}}, "caveats": ["The barriers rest on the dipoles of the film's faces, which the potential and the assumed amount of hydrogen set, and the standard errors leave that out. The potential feels no long-range field, and nothing keeps a film unpolarised. So a stack's barriers are for the film's middle, between faces whose own can differ by 2 eV. An insulator that is grown on a sheet may meet it quite differently, and its screening of the sheet's gap isn't included.", "A stack has a gap if r²SCAN gives it over 0.3 eV at its one k-point. The others are averaged in, and the mean is unsound if they are the majority.", "By our own rule, a cell is partly crystallised if its cations' strongest Bragg peak is over half a perfect crystal's. Glassy ones have 0.15 to 0.4 of it, and some lie between.", "The hybrid's gaps of these glasses can miss those of real films by about 2 eV either way. Silica's is 9.9 eV against a measured 8.9 (Afanas'ev and Stesmans, 2000).", "The quick quench leaves defects in some films, such as molecules of water, or silicon with under four anions."], "this_stack": {"electron_barrier_ev": null, "hole_barrier_ev": null, "r2scan_gap_at_one_k_point_ev": 0.034}, "mean_of_all_stacks": {"electron_barrier_ev": null, "hole_barrier_ev": null, "percent_with_a_gap": 6.25}, "partly_crystallised": false, "strongest_bragg_peak_of_the_cations": 0.317, "closest_pair_across_without_hydrogen": {"atoms": "S–N", "angstrom": 3.03}, "hydrogens_on_no_anion": 0, "oxygens_with_two_or_more_hydrogens": 0, "quench_ps": 14.4, "structure_from_learned_potential": {"lattice_angstrom": [[10.97, 0.0, 0.0], [-5.485, 9.5, 0.0], [0.0, 0.0, 25.563]], "sites_fractional": [["W", 0.164, 0.6743, 0.0637], ["S", 0.8285, 0.3386, 0.0016], ["S", 0.8296, 0.342, 0.1249], ["W", 0.3295, 0.0086, 0.065], ["S", 0.997, 0.6746, 0.0025], ["S", 0.996, 0.6727, 0.1233], ["W", 0.1624, 0.1743, 0.0641], ["S", 0.8303, 0.8415, 0.0018], ["S", 0.828, 0.8408, 0.1245], ["W", 0.3292, 0.5074, 0.0639], ["S", 0.996, 0.1738, 0.0027], ["S", 0.9954, 0.1743, 0.1247], ["W", 0.4958, 0.8404, 0.0646], ["S", 0.1628, 0.5076, 0.0031], ["S", 0.1625, 0.5075, 0.1254], ["W", 0.4956, 0.3409, 0.0637], ["S", 0.163, 0.0077, 0.0034], ["S", 0.1617, 0.0073, 0.1258], ["W", 0.6633, 0.6757, 0.0628], ["S", 0.3286, 0.3408, 0.003], ["S", 0.3291, 0.3411, 0.1246], ["W", 0.8287, 0.0067, 0.0636], ["S", 0.495, 0.6746, 0.0022], ["S", 0.4961, 0.6728, 0.1248], ["W", 0.6628, 0.1743, 0.0642], ["S", 0.3301, 0.8434, 0.0039], ["S", 0.3285, 0.8407, 0.1258], ["W", 0.8297, 0.5058, 0.0625], ["S", 0.4956, 0.1734, 0.0029], ["S", 0.4969, 0.1763, 0.1257], ["W", 0.9952, 0.8413, 0.0637], ["S", 0.6627, 0.5079, 0.0021], ["S", 0.6659, 0.5096, 0.1231], ["W", 0.9952, 0.3407, 0.0637], ["S", 0.6615, 0.0069, 0.0028], ["S", 0.6626, 0.0072, 0.1257], ["La", 0.8758, 0.1713, 0.7146], ["La", 0.0417, 0.9962, 0.259], ["O", 0.845, 0.8078, 0.5255], ["Al", 0.8067, 0.5698, 0.8249], ["La", 0.1175, 0.7084, 0.247], ["O", 0.1056, 0.3093, 0.684], ["O", 0.5482, 0.8076, 0.8458], ["La", 0.579, 0.3803, 0.6233], ["N", 0.7173, 0.9147, 0.6235], ["La", 0.7012, 0.0045, 0.2834], ["N", 0.9918, 0.2999, 0.4362], ["O", 0.2945, 0.5872, 0.6538], ["Al", 0.1299, 0.2549, 0.4423], ["La", 0.7398, 0.8549, 0.4008], ["O", 0.6528, 0.992, 0.7498], ["La", 0.9137, 0.3084, 0.8455], ["La", 0.1017, 0.5195, 0.4755], ["O", 0.2978, 0.0116, 0.8897], ["N", 0.5321, 0.4346, 0.5351], ["La", 0.8542, 0.5021, 0.7144], ["La", 0.0657, 0.3734, 0.3323], ["N", 0.3479, 0.1828, 0.7726], ["La", 0.359, 0.8481, 0.3627], ["O", 0.9949, 0.5387, 0.3091], ["La", 0.9149, 0.8623, 0.6231], ["O", 0.9437, 0.1764, 0.2549], ["O", 0.1122, 0.5136, 0.5653], ["O", 0.8646, 0.5082, 0.8802], ["O", 0.4102, 0.3549, 0.8842], ["N", 0.5169, 0.4479, 0.2286], ["La", 0.187, 0.8647, 0.7418], ["La", 0.541, 0.6798, 0.6568], ["O", 0.3918, 0.1442, 0.6326], ["La", 0.2114, 0.3933, 0.5982], ["Al", 0.4547, 0.548, 0.5136], ["N", 0.1425, 0.8789, 0.3153], ["O", 0.7503, 0.6256, 0.6547], ["O", 0.132, 0.3519, 0.8928], ["Al", 0.2525, 0.0687, 0.5874], ["O", 0.254, 0.6925, 0.8915], ["N", 0.4342, 0.4213, 0.6769], ["La", 0.2142, 0.7264, 0.6133], ["N", 0.6731, 0.6172, 0.8493], ["O", 0.3592, 0.8907, 0.6816], ["N", 0.6824, 0.4124, 0.7876], ["O", 0.2773, 0.925, 0.4352], ["N", 0.5712, 0.6716, 0.4627], ["N", 0.7702, 0.6434, 0.3807], ["La", 0.1992, 0.5178, 0.7345], ["La", 0.61, 0.3545, 0.893], ["La", 0.393, 0.5578, 0.8763], ["O", 0.9577, 0.1292, 0.801], ["O", 0.0222, 0.9498, 0.7162], ["O", 0.2187, 0.6033, 0.3948], ["O", 0.4527, 0.65, 0.5661], ["O", 0.4731, 0.6844, 0.7464], ["N", 0.9696, 0.7159, 0.7968], ["N", 0.9518, 0.3789, 0.7628], ["N", 0.2788, 0.3885, 0.4881], ["O", 0.7174, 0.2902, 0.4422], ["O", 0.4504, 0.2707, 0.4346], ["O", 0.352, 0.7965, 0.2716], ["La", 0.4984, 0.0876, 0.4747], ["O", 0.5172, 0.986, 0.5509], ["N", 0.6995, 0.2606, 0.6809], ["La", 0.7045, 0.6635, 0.2841], ["O", 0.0922, 0.0774, 0.4407], ["O", 0.7921, 0.1889, 0.3512], ["La", 0.2312, 0.1851, 0.6939], ["La", 0.6454, 0.326, 0.3624], ["La", 0.1983, 0.1822, 0.844], ["O", 0.1416, 0.1384, 0.605], ["La", 0.4774, 0.9431, 0.8868], ["Al", 0.3727, 0.3779, 0.279], ["La", 0.0647, 0.7715, 0.8819], ["O", 0.8428, 0.924, 0.3123], ["O", 0.2854, 0.4316, 0.8042], ["La", 0.6546, 0.8737, 0.5321], ["Al", 0.3866, 0.2965, 0.4951], ["O", 0.6439, 0.1703, 0.86], ["La", 0.0883, 0.8998, 0.4933], ["O", 0.3199, 0.1269, 0.5234], ["O", 0.017, 0.9445, 0.8626], ["N", 0.918, 0.748, 0.2352], ["La", 0.4121, 0.5329, 0.3882], ["O", 0.4821, 0.0982, 0.3568], ["La", 0.0022, 0.6929, 0.374], ["La", 0.869, 0.8866, 0.7945], ["N", 0.5421, 0.7807, 0.3462], ["Al", 0.5145, 0.8408, 0.7793], ["La", 0.4971, 0.4602, 0.7674], ["Al", 0.4367, 0.6966, 0.2797], ["La", 0.5587, 0.165, 0.7663], ["Al", 0.8065, 0.1965, 0.4225], ["O", 0.2467, 0.197, 0.2792], ["La", 0.2734, 0.1229, 0.368], ["O", 0.3884, 0.8957, 0.7976], ["O", 0.4888, 0.3963, 0.3325], ["O", 0.9833, 0.652, 0.4666], ["O", 0.0906, 0.6557, 0.6936], ["La", 0.738, 0.5825, 0.4798], ["La", 0.5611, 0.0343, 0.6398], ["O", 0.6964, 0.0243, 0.45], ["N", 0.3176, 0.5087, 0.2909], ["O", 0.5974, 0.7768, 0.2431], ["N", 0.1291, 0.8789, 0.583], ["O", 0.2086, 0.3047, 0.3784], ["H", 0.5402, 0.377, 0.213], ["H", 0.8714, 0.7082, 0.1998], ["H", 0.4985, 0.4943, 0.1977], ["H", 0.9696, 0.2221, 0.2212], ["H", 0.11, 0.3256, 0.9291], ["H", 0.2148, 0.6418, 0.9239], ["H", 0.2861, 0.0366, 0.9249], ["H", 0.698, 0.6917, 0.8778]]}, "structure_after_r2scan": {"lattice_angstrom": [[10.97, 0.0, 0.0], [-5.485, 9.5, 0.0], [0.0, 0.0, 25.563]], "sites_fractional": [["W", 0.1582, 0.6901, 0.0632], ["S", 0.8221, 0.3532, 0.0011], ["S", 0.8236, 0.3572, 0.1258], ["W", 0.3222, 0.0238, 0.0647], ["S", 0.9927, 0.6922, 0.0015], ["S", 0.9924, 0.6899, 0.1236], ["W", 0.1568, 0.1879, 0.0639], ["S", 0.8242, 0.8574, 0.0019], ["S", 0.824, 0.8563, 0.1255], ["W", 0.3241, 0.5241, 0.0639], ["S", 0.9891, 0.1891, 0.0031], ["S", 0.9903, 0.1906, 0.1247], ["W", 0.4909, 0.8552, 0.0647], ["S", 0.1566, 0.5226, 0.003], ["S", 0.157, 0.5236, 0.1253], ["W", 0.4898, 0.3568, 0.0636], ["S", 0.1572, 0.0233, 0.0024], ["S", 0.1549, 0.0217, 0.1262], ["W", 0.6574, 0.6927, 0.0633], ["S", 0.3227, 0.3564, 0.003], ["S", 0.322, 0.3557, 0.1246], ["W", 0.823, 0.0215, 0.064], ["S", 0.4902, 0.6904, 0.002], ["S", 0.4908, 0.6888, 0.1256], ["W", 0.6581, 0.1907, 0.0644], ["S", 0.3257, 0.8594, 0.0033], ["S", 0.3232, 0.8563, 0.1259], ["W", 0.8275, 0.5213, 0.0622], ["S", 0.4905, 0.1896, 0.0032], ["S", 0.4908, 0.1913, 0.1255], ["W", 0.9906, 0.8577, 0.0635], ["S", 0.6582, 0.5241, 0.002], ["S", 0.6623, 0.5256, 0.1227], ["W", 0.9881, 0.3577, 0.0638], ["S", 0.6569, 0.023, 0.0031], ["S", 0.6575, 0.0231, 0.1261], ["La", 0.8791, 0.1651, 0.714], ["La", 0.0334, 0.9897, 0.2621], ["O", 0.8427, 0.8038, 0.5244], ["Al", 0.8257, 0.5736, 0.8257], ["La", 0.1092, 0.7064, 0.2504], ["O", 0.1046, 0.2964, 0.6831], ["O", 0.5632, 0.808, 0.8437], ["La", 0.5739, 0.3724, 0.6247], ["N", 0.7185, 0.9082, 0.6215], ["La", 0.6944, 0.9992, 0.2859], ["N", 0.9874, 0.2866, 0.4345], ["O", 0.2916, 0.5658, 0.6503], ["Al", 0.1307, 0.2508, 0.4418], ["La", 0.7333, 0.8467, 0.4019], ["O", 0.6597, 0.9886, 0.7499], ["La", 0.9259, 0.3035, 0.8435], ["La", 0.0803, 0.5014, 0.4764], ["O", 0.3204, 0.0202, 0.8902], ["N", 0.5161, 0.4436, 0.5424], ["La", 0.8643, 0.4992, 0.7141], ["La", 0.0649, 0.3768, 0.3348], ["N", 0.3619, 0.1877, 0.7745], ["La", 0.3551, 0.8384, 0.3658], ["O", 0.9652, 0.5274, 0.3075], ["La", 0.9187, 0.8549, 0.6238], ["O", 0.9359, 0.1662, 0.2554], ["O", 0.0938, 0.4897, 0.5657], ["O", 0.8902, 0.5209, 0.8818], ["O", 0.4231, 0.3549, 0.8916], ["N", 0.5099, 0.4404, 0.2267], ["La", 0.199, 0.8549, 0.7338], ["La", 0.5366, 0.6715, 0.6534], ["O", 0.3862, 0.1279, 0.6379], ["La", 0.2002, 0.3697, 0.5963], ["Al", 0.4414, 0.5532, 0.5145], ["N", 0.1328, 0.8679, 0.3162], ["O", 0.7445, 0.616, 0.6576], ["O", 0.1451, 0.3596, 0.8939], ["Al", 0.254, 0.0589, 0.5893], ["O", 0.2765, 0.6907, 0.895], ["N", 0.4295, 0.411, 0.6772], ["La", 0.2258, 0.712, 0.6069], ["N", 0.6899, 0.619, 0.8485], ["O", 0.3769, 0.8643, 0.6788], ["N", 0.6967, 0.4087, 0.7934], ["O", 0.274, 0.9203, 0.4367], ["N", 0.5661, 0.6701, 0.4639], ["N", 0.7478, 0.6225, 0.3826], ["La", 0.2073, 0.5078, 0.732], ["La", 0.6273, 0.3581, 0.8904], ["La", 0.411, 0.5578, 0.8749], ["O", 0.9751, 0.1282, 0.8001], ["O", 0.0222, 0.939, 0.7135], ["O", 0.1762, 0.5944, 0.3907], ["O", 0.4347, 0.6672, 0.5617], ["O", 0.4831, 0.6798, 0.7443], ["N", 0.9861, 0.7147, 0.7941], ["N", 0.9603, 0.3739, 0.7618], ["N", 0.2718, 0.3875, 0.4884], ["O", 0.7252, 0.2943, 0.4422], ["O", 0.4605, 0.2921, 0.4385], ["O", 0.3427, 0.7863, 0.2732], ["La", 0.4987, 0.0917, 0.4731], ["O", 0.5334, 0.002, 0.5495], ["N", 0.7009, 0.2598, 0.6839], ["La", 0.6968, 0.6583, 0.2834], ["O", 0.102, 0.0771, 0.4415], ["O", 0.7881, 0.1875, 0.3505], ["La", 0.2314, 0.1764, 0.6972], ["La", 0.6563, 0.3308, 0.3611], ["La", 0.2159, 0.1834, 0.8452], ["O", 0.1366, 0.121, 0.6064], ["La", 0.4915, 0.9397, 0.8859], ["Al", 0.3665, 0.3664, 0.2778], ["La", 0.0914, 0.7738, 0.8765], ["O", 0.8328, 0.912, 0.3135], ["O", 0.3013, 0.4293, 0.8048], ["La", 0.6574, 0.8759, 0.531], ["Al", 0.3847, 0.3013, 0.499], ["O", 0.6589, 0.1664, 0.8632], ["La", 0.0854, 0.8939, 0.4943], ["O", 0.3267, 0.1318, 0.5267], ["O", 0.0333, 0.9408, 0.8632], ["N", 0.9089, 0.751, 0.2297], ["La", 0.4263, 0.5156, 0.3884], ["O", 0.4835, 0.0952, 0.3631], ["La", 0.9905, 0.6817, 0.3761], ["La", 0.8848, 0.8839, 0.7941], ["N", 0.5356, 0.7693, 0.3463], ["Al", 0.5212, 0.835, 0.7774], ["La", 0.5133, 0.4608, 0.7644], ["Al", 0.4303, 0.6894, 0.2813], ["La", 0.5695, 0.1637, 0.7673], ["Al", 0.8023, 0.1903, 0.4212], ["O", 0.2411, 0.1867, 0.2779], ["La", 0.2778, 0.1197, 0.3688], ["O", 0.3907, 0.8837, 0.7972], ["O", 0.4821, 0.3746, 0.3299], ["O", 0.9714, 0.6448, 0.4686], ["O", 0.0987, 0.6477, 0.6898], ["La", 0.7261, 0.5724, 0.4823], ["La", 0.5678, 0.0336, 0.6387], ["O", 0.6881, 0.0193, 0.4477], ["N", 0.3175, 0.5006, 0.2915], ["O", 0.588, 0.7704, 0.2425], ["N", 0.1337, 0.868, 0.5838], ["O", 0.2115, 0.3022, 0.3787], ["H", 0.532, 0.3701, 0.2094], ["H", 0.8558, 0.677, 0.2012], ["H", 0.4925, 0.492, 0.1974], ["H", 0.9672, 0.2161, 0.2227], ["H", 0.1209, 0.3304, 0.9297], ["H", 0.2123, 0.6173, 0.9185], ["H", 0.3111, 0.0512, 0.9246], ["H", 0.7131, 0.6997, 0.8742]]}, "definitions": "The barrier for holes is the channel's valence edge less the insulator's, and that for electrons is the insulator's conduction edge less the channel's. By our own rule, the glass's valence edge passes over one filled level for every 20 anions, which in oxides usually puts it 0.2 to 0.7 eV under the highest, and with nitrogen can put it further. Its conduction edge passes over up to as many empty levels that are spread over fewer than ten atoms.", "notes_on_the_results": {"why_null": "Most of this design's stacks have no gap, so charge can cross their interfaces and pin the line-up. The mean barriers are left null, as are those of each stack with no gap."}, "run_times": ["r²SCAN and HSE06 on the channel in our DFT code, 2 runs (3 to 12 atoms): 22 to 28 s each on 16 vCPUs (AMD EPYC, Intel Xeon).", "melt, quench and vibrations of the glass with PET-MAD, 6 runs (92 atoms): 1,746 to 2,002 s each on 4 vCPUs (AMD EPYC).", "r²SCAN relaxation of the glass in our DFT code, 6 runs (92 atoms): 247 to 709 s each on 16 vCPUs (AMD EPYC, Intel Xeon).", "levels of the glass in our DFT code, once with HSE06 and twice with dielectric-dependent PBE0, 6 runs (92 atoms): 242 to 425 s each on 16 vCPUs (AMD EPYC).", "melt and quench of the film with PET-MAD, 16 runs (115 atoms): 1,530 to 2,993 s each on 4 vCPUs (AMD EPYC).", "relaxation of the sheet on the film with PET-MAD and D3, 16 runs (151 atoms): 333 to 704 s each on 4 vCPUs (AMD EPYC).", "r²SCAN+rVV10 relaxation of the stack in our DFT code, 16 runs (151 atoms): 85 to 222 s each on 16 vCPUs (AMD EPYC)."]}